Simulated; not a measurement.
{"material": "amorphous SiO₂/largely crystalline HfO₂ with an oxide layer of 50% U and 50% Zr", "family": "dipole layers between amorphous silica and largely crystalline hafnia", "design": {"dopant": "U", "codopant": "Zr", "share": 50}, "added_cations_1e14_per_cm2": {"U": 3.63, "Zr": 3.63}, "method": "Learned potentials made this structure. NEP89 quenched the two films, and PET-MAD relaxed them, and then, with every mass set to 25 u, melted the middle of the stack at 5000 K, held it at 3200 K for 4.5 ps, cooled it to 1400 K in 9 ps and then to 100 K, and relaxed it. r²SCAN at 500 eV (PAW, Γ point, dipole correction) then relaxed it for up to 12 steps, towards 0.12 eV/Å. Atoms tagged 0 stayed where the potentials put them, and those tagged 2 moved as one body. The undoped stacks' and crystalline oxides' values were calculated beforehand in the DFT code, with the same PAW files. A threshold shift is the vacuum step of a blank, which is the same stack with a layer of HfO₂, less this stack's.", "check_against_measurements": "This method missed its check: for six elements, differences between mean shifts were 0.32 V off, where 0.25 was allowed and predicting no change gives 0.44. That supports a large change's direction, and not its size. The other quantities are unchecked. No measured shift was compared for U. No measured shift was compared for Zr.", "limits": "There is no silicon channel, gate metal or fixed charge, and the layer was put at the interface by hand. The potentials have no explicit long-range electrostatics. PET-MAD's energies favour large dipoles more than r²SCAN's do, so it probably exaggerates differences between layers. The slab's free faces can set its gap. The melt's height is fixed by an assumed volume for each oxide, which the added thickness mostly repeats.", "note": "This is one small glass. Its step scatters from glass to glass by 0.6 to 1.2 V, depending on the layer, so only the mean of many is a prediction. A state's shares are as the DFT code divides it among the atoms, and another division would give other shares.", "zero_of_the_shifts": "The blank only adds HfO₂ to HfO₂, which should shift nothing, yet its vacuum step lies 0.26 ± 0.05 V from that of the stack with no layer, for an unknown cause. So the zero of these shifts is unsure by about that much, and those from the blank were mostly more negative than the measured ones. This layer's mean shift is negative from the blank and positive from the stack with no layer, so the calculation doesn't show which way it moves a threshold.", "threshold_shift_of_all_cells_V": {"mean": -0.184, "standard_error": 0.067, "cells": 123, "mean_from_the_stack_with_no_layer": 0.084}, "r2SCAN": {"vacuum_step_hafnia_less_silica_eV": -1.55, "slab_gap_eV": 1.212, "highest_filled_state_shares": {"O": 0.81, "Si": 0.01, "Hf": 0.0, "U": 0.18, "Zr": 0.0}, "lowest_empty_state_shares": {"O": 0.08, "Si": 0.0, "Hf": 0.0, "U": 0.91, "Zr": 0.0}, "threshold_shift_V": 0.534, "largest_force_left_eV_per_angstrom": 0.098, "dopants": {"U": {"effective_coordination_number": 4.3, "oxygen_bond_angstrom": 1.997, "share_of_its_oxygens_on_Si": 0.18, "share_of_its_oxygens_on_Hf": 0.24}, "Zr": {"effective_coordination_number": 5.1, "oxygen_bond_angstrom": 2.07, "share_of_its_oxygens_on_Si": 0.29, "share_of_its_oxygens_on_Hf": 0.24}}, "Si_O_Si_bridges": 44, "oxygens_on_one_Si": 8, "O_O_bonds": 0}, "structure_from_the_learned_potentials": {"cell_angstrom": [10.5, 10.5, 30.0], "elements": "O Si O O O Si Si Si Si O O Si O O O O Si O O O O O O Si O Si O O O O O Si O O O O Si O O Si O O Si O Si Si O O O Si Si Si Si O Si Si O Si O O O Si Si O O O O O O O O O O Hf O O O Hf Hf Hf O O O Hf O O O O Hf Hf Hf Hf O Hf Hf O O O O O Hf Hf O O O Hf Hf Hf O O O O O O O Hf O O O O O O O Hf O O Hf Hf Hf O O Hf O O O O Hf O O O O O O Hf O U O O O O Zr O O O U O U O O O O Zr O O Zr Zr O O O O O U", "tags": "1001110111111100000110001101011101111010101110000101000111010000011100012222111221212111111121221122212122212222111211122112121221112211221122121111111111111111111111111111", "positions_angstrom": [[3.152, 6.275, 14.734], [4.524, 10.298, 5.839], [1.972, 4.996, 6.385], [3.496, 0.125, 9.857], [2.146, 5.929, 10.557], [3.246, 3.195, 12.164], [3.104, 3.962, 6.955], [0.268, 3.517, 13.088], [8.53, 1.447, 13.401], [1.162, 8.39, 10.178], [8.486, 6.698, 12.654], [1.96, 7.417, 11.228], [3.789, 9.245, 19.241], [7.666, 2.74, 10.135], [4.598, 0.019, 7.477], [3.506, 0.895, 5.176], [0.924, 6.164, 6.85], [7.426, 4.479, 6.232], [9.435, 8.549, 8.549], [4.645, 6.25, 9.927], [3.777, 1.675, 11.952], [1.912, 10.171, 6.78], [0.801, 6.593, 8.419], [9.848, 1.529, 6.183], [2.033, 1.249, 21.06], [9.448, 9.802, 15.208], [3.828, 8.836, 5.615], [5.88, 0.955, 10.247], [4.62, 3.964, 6.288], [2.945, 3.598, 16.078], [3.473, 7.881, 11.547], [10.486, 7.608, 9.368], [3.237, 8.404, 8.133], [5.442, 1.209, 20.904], [9.722, 0.135, 16.578], [1.657, 3.04, 12.4], [4.547, 0.531, 11.057], [7.57, 10.186, 7.432], [1.794, 10.017, 12.539], [2.565, 8.672, 6.659], [8.149, 8.844, 15.146], [9.697, 3.078, 6.59], [7.042, 6.189, 11.991], [6.209, 7.512, 11.597], [4.88, 7.66, 10.707], [2.15, 1.126, 6.059], [9.974, 0.565, 7.496], [9.91, 5.659, 6.466], [6.497, 2.114, 6.819], [3.435, 5.183, 9.891], [7.138, 0.727, 6.249], [7.451, 1.208, 10.565], [8.919, 4.444, 6.938], [8.658, 4.427, 8.556], [4.135, 9.626, 8.762], [7.363, 4.175, 9.492], [5.242, 8.789, 9.601], [9.995, 6.386, 12.04], [6.092, 4.233, 8.434], [0.874, 7.207, 12.466], [2.488, 2.455, 6.954], [8.942, 10.105, 8.314], [6.124, 3.7, 6.891], [1.508, 7.546, 6.176], [8.492, 1.073, 5.404], [7.24, 5.231, 10.706], [8.502, 0.252, 9.752], [9.701, 6.729, 10.475], [3.309, 4.565, 8.42], [6.03, 0.002, 5.303], [0.724, 1.404, 5.326], [4.764, 9.964, 12.22], [3.688, 2.674, 23.006], [5.438, 3.791, 23.288], [0.191, 5.201, 22.806], [5.431, 5.162, 24.757], [7.098, 4.009, 18.969], [7.131, 10.468, 20.69], [8.614, 7.782, 19.058], [7.191, 1.208, 24.397], [7.188, 10.452, 22.815], [3.666, 1.558, 19.185], [1.937, 10.412, 24.769], [5.442, 2.663, 19.507], [7.185, 7.925, 22.998], [5.445, 9.215, 21.188], [0.948, 9.892, 18.861], [9.194, 2.989, 17.308], [3.648, 5.39, 20.645], [3.703, 0.119, 20.687], [0.167, 5.632, 20.651], [1.935, 2.709, 19.657], [3.676, 5.202, 22.806], [9.004, 3.016, 19.361], [8.942, 3.79, 23.291], [8.935, 5.165, 24.758], [1.966, 9.197, 21.14], [0.117, 7.303, 19.366], [8.943, 10.412, 24.767], [5.438, 10.413, 24.771], [5.436, 9.043, 23.298], [7.078, 5.359, 20.627], [3.685, 10.45, 22.814], [6.271, 6.644, 15.677], [0.19, 2.675, 23.008], [3.682, 6.453, 24.391], [1.938, 3.792, 23.294], [0.38, 10.491, 20.684], [0.19, 10.453, 22.81], [0.184, 7.927, 23.001], [5.442, 2.355, 24.817], [1.93, 7.605, 24.821], [8.88, 4.066, 21.101], [8.757, 6.55, 20.738], [9.977, 6.591, 14.829], [3.689, 1.206, 24.397], [7.052, 9.194, 19.132], [8.81, 7.187, 17.233], [7.668, 1.989, 14.673], [1.941, 2.355, 24.824], [5.436, 7.603, 24.819], [8.165, 4.593, 15.549], [1.868, 8.197, 17.21], [7.183, 6.456, 24.387], [7.624, 1.589, 19.701], [7.181, 5.201, 22.802], [5.346, 7.914, 19.56], [8.936, 9.043, 23.294], [0.19, 1.204, 24.398], [1.173, 5.652, 16.741], [1.974, 6.543, 20.804], [2.058, 8.011, 19.251], [7.192, 2.676, 23.004], [8.932, 7.605, 24.818], [2.921, 8.885, 14.877], [1.913, 4.07, 21.186], [1.934, 9.043, 23.294], [3.684, 7.926, 23.007], [10.422, 1.77, 19.928], [1.902, 1.019, 15.338], [1.935, 5.163, 24.768], [8.939, 2.356, 24.824], [9.012, 9.554, 20.976], [0.184, 6.457, 24.391], [9.569, 2.503, 12.774], [7.251, 3.103, 16.426], [5.491, 3.979, 21.131], [0.375, 8.99, 15.207], [10.303, 4.858, 12.321], [9.405, 0.187, 13.869], [1.549, 7.201, 15.456], [3.966, 3.871, 13.403], [4.445, 0.945, 14.743], [3.454, 0.137, 17.1], [3.528, 1.889, 16.556], [6.308, 5.524, 13.243], [3.126, 10.453, 13.683], [0.279, 4.275, 19.119], [0.422, 3.685, 14.679], [6.896, 6.664, 19.032], [3.701, 3.944, 19.24], [0.692, 3.832, 16.612], [1.532, 2.228, 17.687], [7.597, 1.014, 12.154], [1.224, 10.146, 16.787], [4.769, 5.257, 14.541], [5.85, 2.011, 17.541], [5.374, 6.522, 21.033], [3.746, 6.744, 19.044], [3.72, 3.906, 10.811], [5.528, 3.822, 15.784], [8.126, 6.752, 15.284]]}, "structure_after_r2SCAN": {"cell_angstrom": [10.5, 10.5, 30.0], "elements": "O Si O O O Si Si Si Si O O Si O O O O Si O O O O O O Si O Si O O O O O Si O O O O Si O O Si O O Si O Si Si O O O Si Si Si Si O Si Si O Si O O O Si Si O O O O O O O O O O Hf O O O Hf Hf Hf O O O Hf O O O O Hf Hf Hf Hf O Hf Hf O O O O O Hf Hf O O O Hf Hf Hf O O O O O O O Hf O O O O O O O Hf O O Hf Hf Hf O O Hf O O O O Hf O O O O O O Hf O U O O O O Zr O O O U O U O O O O Zr O O Zr Zr O O O O O U", "tags": "1001110111111100000110001101011101111010101110000101000111010000011100012222111221212111111121221122212122212222111211122112121221112211221122121111111111111111111111111111", "positions_angstrom": [[3.372, 6.136, 14.706], [4.524, 10.298, 5.839], [1.972, 4.996, 6.385], [3.534, 0.137, 9.863], [2.202, 5.867, 10.55], [3.415, 3.185, 12.157], [3.104, 3.962, 6.955], [0.398, 3.463, 13.066], [8.769, 1.318, 13.425], [1.169, 8.348, 10.199], [8.534, 6.702, 12.664], [1.987, 7.354, 11.211], [4.264, 8.787, 19.226], [7.681, 2.742, 10.182], [4.598, 0.019, 7.477], [3.506, 0.895, 5.176], [0.924, 6.164, 6.85], [7.426, 4.479, 6.232], [9.435, 8.549, 8.549], [4.692, 6.258, 9.875], [3.82, 1.621, 11.967], [1.912, 10.171, 6.78], [0.801, 6.593, 8.419], [9.848, 1.529, 6.183], [2.483, 0.763, 21.092], [9.7, 9.661, 15.344], [3.828, 8.836, 5.615], [5.962, 0.93, 10.328], [4.62, 3.964, 6.288], [3.222, 3.389, 16.041], [3.494, 7.837, 11.527], [10.481, 7.595, 9.372], [3.237, 8.404, 8.133], [5.902, 0.71, 20.942], [10.157, -0.056, 16.692], [1.82, 3.198, 12.346], [4.6, 0.498, 11.058], [7.57, 10.186, 7.432], [1.949, 9.877, 12.638], [2.565, 8.672, 6.659], [8.347, 8.763, 15.34], [9.697, 3.078, 6.59], [7.082, 6.159, 12.035], [6.203, 7.452, 11.64], [4.91, 7.639, 10.7], [2.15, 1.126, 6.059], [9.974, 0.565, 7.496], [9.91, 5.659, 6.466], [6.497, 2.114, 6.819], [3.512, 5.16, 9.883], [7.138, 0.727, 6.249], [7.534, 1.199, 10.619], [8.919, 4.444, 6.938], [8.658, 4.427, 8.556], [4.135, 9.626, 8.762], [7.369, 4.165, 9.501], [5.254, 8.79, 9.605], [10.021, 6.316, 12.04], [6.092, 4.233, 8.434], [0.924, 7.096, 12.458], [2.488, 2.455, 6.954], [8.942, 10.105, 8.314], [6.124, 3.7, 6.891], [1.508, 7.546, 6.176], [8.492, 1.073, 5.404], [7.256, 5.214, 10.733], [8.545, 0.255, 9.756], [9.732, 6.674, 10.476], [3.309, 4.565, 8.42], [6.03, 0.002, 5.303], [0.724, 1.404, 5.326], [4.816, 9.897, 12.194], [4.169, 2.161, 23.02], [5.919, 3.278, 23.302], [0.672, 4.688, 22.82], [5.913, 4.649, 24.77], [7.545, 3.57, 18.96], [7.586, 10.003, 20.708], [9.086, 7.384, 19.154], [7.672, 0.695, 24.411], [7.67, 9.938, 22.829], [4.131, 1.115, 19.246], [2.418, 9.899, 24.783], [5.916, 2.176, 19.567], [7.667, 7.412, 23.012], [5.914, 8.72, 21.2], [1.457, 9.486, 18.862], [9.568, 2.706, 17.295], [4.114, 4.92, 20.644], [4.156, -0.371, 20.7], [0.635, 5.175, 20.678], [2.386, 2.24, 19.706], [4.158, 4.689, 22.82], [9.477, 2.543, 19.357], [9.423, 3.277, 23.304], [9.416, 4.652, 24.772], [2.438, 8.709, 21.139], [0.573, 6.858, 19.401], [9.425, 9.899, 24.781], [5.92, 9.9, 24.784], [5.917, 8.53, 23.312], [7.562, 4.892, 20.658], [4.166, 9.937, 22.828], [6.494, 6.52, 15.812], [0.672, 2.162, 23.022], [4.163, 5.94, 24.405], [2.42, 3.279, 23.308], [0.856, 10.01, 20.684], [0.671, 9.94, 22.824], [0.666, 7.414, 23.015], [5.923, 1.842, 24.831], [2.412, 7.092, 24.835], [9.331, 3.567, 21.103], [9.236, 6.078, 20.808], [10.115, 6.403, 14.797], [4.171, 0.692, 24.411], [7.489, 8.76, 19.152], [9.165, 7.011, 17.244], [7.952, 1.95, 14.694], [2.422, 1.842, 24.838], [5.917, 7.09, 24.833], [8.389, 4.486, 15.753], [2.204, 7.785, 17.217], [7.664, 5.942, 24.4], [8.05, 1.15, 19.725], [7.662, 4.688, 22.816], [5.816, 7.439, 19.559], [9.418, 8.53, 23.308], [0.672, 0.691, 24.412], [1.346, 5.356, 16.704], [2.449, 6.07, 20.786], [2.522, 7.554, 19.22], [7.674, 2.163, 23.017], [9.413, 7.092, 24.832], [2.956, 8.821, 15.049], [2.399, 3.596, 21.203], [2.415, 8.53, 23.308], [4.165, 7.413, 23.021], [10.876, 1.295, 19.94], [2.184, 0.871, 15.362], [2.416, 4.65, 24.782], [9.421, 1.842, 24.838], [9.479, 9.053, 20.939], [0.666, 5.944, 24.405], [9.852, 2.294, 12.735], [7.571, 2.94, 16.534], [5.974, 3.487, 21.148], [0.543, 8.723, 15.268], [10.243, 4.774, 12.374], [9.587, 0.056, 14.003], [1.716, 6.934, 15.456], [4.208, 3.738, 13.419], [4.679, 0.858, 14.771], [3.806, -0.095, 17.085], [3.901, 1.683, 16.594], [6.429, 5.468, 13.327], [3.3, 10.344, 13.732], [0.725, 3.831, 19.15], [0.592, 3.541, 14.66], [7.41, 6.214, 19.083], [4.18, 3.486, 19.228], [1.035, 3.507, 16.575], [1.983, 1.906, 17.713], [7.781, 0.94, 12.195], [1.66, 9.8, 16.75], [4.96, 5.049, 14.656], [6.284, 1.676, 17.517], [5.84, 6.037, 21.033], [4.216, 6.277, 19.032], [3.913, 3.913, 10.819], [5.792, 3.643, 15.947], [8.323, 6.659, 15.354]]}, "run_times": ["melt and quench of 2 cells with the learned potential PET-MAD, 64 runs (172 atoms): 4,223 to 6,069 s each on 4 vCPUs (AMD EPYC).", "r²SCAN relaxation, 127 runs (172 atoms): 439 to 5,403 s each on 16 vCPUs (AMD EPYC, Intel Xeon).", "HSE06 single point, 4 runs (172 atoms): 706 to 1,193 s each on 16 vCPUs (AMD EPYC, Intel Xeon)."]}